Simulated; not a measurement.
{"formula": "Mn2TiSb", "space_group": "Fm-3m", "property": "orbital make-up of the electronic states", "method": {"name": "r²SCAN, with Löwdin's projections of the states", "program": "our DFT code", "known_error": "In our tests on 61 crystals, our DFT code and VASP agreed within 0.05 eV on a centre and 1 point on a share nine times in ten, but another choice of orbitals often changes a share by 10 to 60% of itself, and typically moves a centre by 0.1 eV, or by 0.3 for an early metal's d and 0.7 for a metal's p."}, "notes": ["Our DFT code projects the states on free atoms' orbitals, made orthogonal by Löwdin's method, and our own script averages over energy, so counts and shares are approximate.", "A shell's centre is the mean energy of the middle 80% of its filled states, over all its element's atoms, and its marks are the means around their 10% and 90% points. Its count includes its share of the bonds, so a formally empty shell has one too.", "Energies are from the Fermi level, and states are counted down to −12 eV, or −17 for Ti 3d, Sb 5s and Sb 5p. A shell may have gaps between its marks, so its centre is a mean and needn't be a level. Weight in a distant band can pull a mark far out, and the centre too.", "Densities of states are of both spins, and are converged to about 5%, except beside narrow peaks and in dips. Those at the Fermi level are averaged over about 0.1 eV, so beside a steep edge they take in its tail.", "The rest of the states lies in shells that aren't named, such as most elements' outer s, or in no orbital, as between the atoms. Most metals' empty p shells aren't projected on, so their neighbours' counts and shares take in part of that weight.", "These states are calculated without spin–orbit coupling, which would split Sb 5p.", "The remaining notes are on the crystal's structure and ground state.", "r²SCAN can give a metal moments that are too large, or that the real one lacks, and can choose the wrong order.", "r²SCAN's large moments on Mn made several metals' volumes over 5% too large in our tests."], "values": {"filled_shells": {"Mn 3d": {"electrons_per_atom": 5.8, "centre_eV": -2.69, "lower_mark_eV": -4.4, "upper_mark_eV": -1.0}, "Ti 3d": {"electrons_per_atom": 3.1, "centre_eV": -1.76, "lower_mark_eV": -4.8, "upper_mark_eV": -0.7}, "Sb 5s": {"electrons_per_atom": 1.5, "centre_eV": -11.2, "lower_mark_eV": -11.8, "upper_mark_eV": -7.9}, "Sb 5p": {"electrons_per_atom": 3.9, "centre_eV": -4.79, "lower_mark_eV": -6.5, "upper_mark_eV": -1.8}}, "states_at_the_fermi_level_per_eV_per_atom": 0.31, "mean_states_per_eV_per_atom_in_ranges_from_the_fermi_level": {"−1.5 to 0 eV": 0.8, "−0.3 to 0 eV": 0.34, "0 to 0.3 eV": 0.23, "0 to 1.5 eV": 0.67}, "shares_at_the_fermi_level_percent": {"Mn 3d": 45, "Ti 3d": 23, "Sb 5p": 5, "Sb 5s": 2, "the rest": 25}, "states_at_the_fermi_level_per_eV_per_atom_of_its_element": {"Mn 3d": 0.28, "Ti 3d": 0.29, "Sb 5s": 0.021, "Sb 5p": 0.059}}, "structure": {"cell": {"a": 6.359}, "sites": [["Mn", "8c", 0.25, 0.25, 0.25], ["Ti", "4a", 0, 0, 0], ["Sb", "4b", 0.5, 0.5, 0.5]], "relaxed_in": "r²SCAN", "starting_structure": "a calculated one from the Alexandria database"}, "ground_state": {"method": "r²SCAN", "program": "our DFT code", "energy_above_hull_meV_per_atom": 77, "magnetic_order": "ferrimagnetic"}, "notes_on_the_results": {"notes": ["Within 1.5 eV of the Fermi level the density of states, per eV and atom and averaged over about 0.1 eV, is highest (1.32) at the lower end of that range. Within 1.5 eV of the Fermi level it is lowest (0.20) at +0.15 eV."]}, "run_times": {"this_property": ["Our DFT code, r²SCAN single point with density of states (4 atoms, 10×10×10 k-mesh, 18×18×18 k-mesh for the density of states, spin-polarised): 50 s on 4 vCPUs (Intel Xeon)."]}}